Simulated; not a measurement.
{"material": "amorphous Hf₀.₆P₀.₄O₁.₆N₀.₄ on 4H-SiC", "family": "amorphous insulators on GaN and silicon carbide", "design": {"channel": "4H-SiC", "host": "Hf", "guest": "P", "share": 0.4, "nitrogen": 0.2}, "what": "one periodic stack of amorphous Hf₀.₆P₀.₄O₁.₆N₀.₄ and 4H-SiC(0001), with two interfaces", "formula": "Hf21C120H24N16O65P14Si120", "method": "Quenched from the melt with the learned potential PET-MAD, and partly relaxed in r²SCAN with the channel's inner planes held. The barriers use this stack's line-up, HSE06 edges for the channel, and dielectric-dependent PBE0 edges for the vibrating glass. The channel is two mirrored halves, whose backs are capped with hydrogen and face each other across a gap.", "check_against_measurements": {"summary": "Barriers for holes were compared with 18 photoemission values from three groups, mostly of simple oxides on GaN. A change of insulator within one group's values was 0.63 eV off, against 1.03 eV for predicting no change, but among the metal oxides alone it was hardly better than predicting no change. Barriers for electrons failed the same check (1.6 eV off, no better than no change), and oxynitrides, the interface's own dipole and the other properties are unchecked.", "properties": {"barrier for holes": {"bar": "missed, with an error in a change of 0.63 eV, where 0.5 was allowed and predicting no change gives 1.03", "least_change_taken_as_resolved": "0.65 eV"}}, "failed": {"barrier for electrons": "an error in a change of 1.63 eV, against a bar of 0.50 and 1.60 for predicting no change"}}, "known_limit": "Against 12 measured cases on GaN and SiC, ten of this method's conduction edges were within about 0.8 eV, as often high as low. MgO's was about 3 eV too low, and that of an oxide of Al and Ti 1.5 eV too high. So a change in the barrier for electrons between insulators was no better than predicting none.", "caveats": ["By our own rule, a cell is partly crystallised if its cations' strongest Bragg peak is over half a perfect crystal's. Glassy ones have 0.15 to 0.4 of it, and some lie between.", "The hybrid's gaps of these glasses can miss those of real films by about 2 eV either way. Silica's is 9.9 eV against a measured 8.9 (Afanas'ev and Stesmans, 2000), and MgO's barriers on GaN are 2.3 eV for holes and 0.1 for electrons, against a measured 1.2 and 2.8 (Supardan and colleagues, 2019)."], "against_photoemission": "This very pair wasn't compared. In the check's HfO₂ on 4H-SiC, the insulator's conduction edge over the channel's valence edge is 0.23 eV above one group's measured value, and the barrier for holes is 0.57 eV above one group's measured value. Nitrogen moves the valence edge, and this design may miss by another amount.", "quench_ps": 13.8, "partly_crystallised": false, "strongest_bragg_peak_of_the_cations": 0.223, "barriers_ev": {"electrons": 2.343, "holes": 0.751}, "r2scan_gap_at_one_k_point_ev": 2.493, "largest_force_left_ev_angstrom": 0.122, "structure_from_learned_potential": {"lattice_angstrom": [[9.228, 5.328, 0.0], [-9.228, 5.328, 0.0], [0.0, 0.0, 45.077]], "sites_fractional": [["Si", 0.9979, 0.502, 0.6059], ["Si", 0.1646, 0.8361, 0.6077], ["Si", 0.0009, 0.0017, 0.6091], ["Si", 0.1702, 0.3437, 0.6103], ["Si", 0.3345, 0.6763, 0.6082], ["Si", 0.3328, 0.166, 0.6103], ["Si", 0.503, 0.5028, 0.6074], ["Si", 0.6664, 0.835, 0.6089], ["Si", 0.5015, 0.0008, 0.6092], ["Si", 0.6666, 0.3332, 0.6074], ["Si", 0.831, 0.6691, 0.6074], ["Si", 0.8369, 0.17, 0.6039], ["C", 0.1644, 0.6683, 0.5941], ["C", 0.3355, 0.0018, 0.5948], ["C", 0.1676, 0.1726, 0.5966], ["C", 0.3349, 0.5055, 0.5958], ["C", 0.5028, 0.8377, 0.5942], ["C", 0.4991, 0.3323, 0.5946], ["C", 0.6663, 0.67, 0.5935], ["C", 0.8344, 0.0009, 0.5943], ["C", 0.6669, 0.1674, 0.594], ["C", 0.8314, 0.5015, 0.5939], ["C", 0.9982, 0.8356, 0.5937], ["C", 0.0045, 0.3379, 0.5932], ["Si", 0.1663, 0.6671, 0.552], ["Si", 0.334, 0.0005, 0.5526], ["Si", 0.1669, 0.168, 0.5531], ["Si", 0.3332, 0.5006, 0.5527], ["Si", 0.5005, 0.8342, 0.5522], ["Si", 0.4995, 0.3326, 0.5524], ["Si", 0.6665, 0.6675, 0.5519], ["Si", 0.8334, 0.9993, 0.552], ["Si", 0.6657, 0.1663, 0.5517], ["Si", 0.8328, 0.5005, 0.5518], ["Si", 0.9996, 0.8339, 0.5521], ["Si", 0.0019, 0.3343, 0.5514], ["C", 0.1667, 0.5, 0.5382], ["C", 0.3333, 0.8333, 0.5382], ["C", 0.1667, 1.0, 0.5382], ["C", 0.3333, 0.3333, 0.5382], ["C", 0.5, 0.6667, 0.5382], ["C", 0.5, 0.1667, 0.5382], ["C", 0.6667, 0.5, 0.5382], ["C", 0.8333, 0.8333, 0.5382], ["C", 0.6667, 1.0, 0.5382], ["C", 0.8333, 0.3333, 0.5382], ["C", 0.0, 0.6667, 0.5382], ["C", 0.0, 0.1667, 0.5382], ["Si", 0.1667, 0.5, 0.4962], ["Si", 0.3333, 0.8333, 0.4962], ["Si", 0.1667, 1.0, 0.4962], ["Si", 0.3333, 0.3333, 0.4962], ["Si", 0.5, 0.6667, 0.4962], ["Si", 0.5, 0.1667, 0.4962], ["Si", 0.6667, 0.5, 0.4962], ["Si", 0.8333, 0.8333, 0.4962], ["Si", 0.6667, 1.0, 0.4962], ["Si", 0.8333, 0.3333, 0.4962], ["Si", 0.0, 0.6667, 0.4962], ["Si", 0.0, 0.1667, 0.4962], ["C", 0.1667, 0.6667, 0.4822], ["C", 0.3333, 0.0, 0.4822], ["C", 0.1667, 0.1667, 0.4822], ["C", 0.3333, 0.5, 0.4822], ["C", 0.5, 0.8333, 0.4822], ["C", 0.5, 0.3333, 0.4822], ["C", 0.6667, 0.6667, 0.4822], ["C", 0.8333, 0.0, 0.4822], ["C", 0.6667, 0.1667, 0.4822], ["C", 0.8333, 0.5, 0.4822], ["C", 0.0, 0.8333, 0.4822], ["C", 0.0, 0.3333, 0.4822], ["Si", 0.1667, 0.6667, 0.4404], ["Si", 0.3333, 0.0, 0.4404], ["Si", 0.1667, 0.1667, 0.4404], ["Si", 0.3333, 0.5, 0.4404], ["Si", 0.5, 0.8333, 0.4404], ["Si", 0.5, 0.3333, 0.4404], ["Si", 0.6667, 0.6667, 0.4404], ["Si", 0.8333, 0.0, 0.4404], ["Si", 0.6667, 0.1667, 0.4404], ["Si", 0.8333, 0.5, 0.4404], ["Si", 0.0, 0.8333, 0.4404], ["Si", 0.0, 0.3333, 0.4404], ["C", 1.0, 0.5, 0.4265], ["C", 0.1667, 0.8333, 0.4265], ["C", 0.0, 0.0, 0.4265], ["C", 0.1667, 0.3333, 0.4265], ["C", 0.3333, 0.6667, 0.4265], ["C", 0.3333, 0.1667, 0.4265], ["C", 0.5, 0.5, 0.4265], ["C", 0.6667, 0.8333, 0.4265], ["C", 0.5, 1.0, 0.4265], ["C", 0.6667, 0.3333, 0.4265], ["C", 0.8333, 0.6667, 0.4265], ["C", 0.8333, 0.1667, 0.4265], ["Si", 1.0, 0.5, 0.3845], ["Si", 0.1667, 0.8333, 0.3845], ["Si", 0.0, 0.0, 0.3845], ["Si", 0.1667, 0.3333, 0.3845], ["Si", 0.3333, 0.6667, 0.3845], ["Si", 0.3333, 0.1667, 0.3845], ["Si", 0.5, 0.5, 0.3845], ["Si", 0.6667, 0.8333, 0.3845], ["Si", 0.5, 1.0, 0.3845], ["Si", 0.6667, 0.3333, 0.3845], ["Si", 0.8333, 0.6667, 0.3845], ["Si", 0.8333, 0.1667, 0.3845], ["C", 0.1667, 0.6667, 0.3705], ["C", 0.3333, 0.0, 0.3705], ["C", 0.1667, 0.1667, 0.3705], ["C", 0.3333, 0.5, 0.3705], ["C", 0.5, 0.8333, 0.3705], ["C", 0.5, 0.3333, 0.3705], ["C", 0.6667, 0.6667, 0.3705], ["C", 0.8333, 0.0, 0.3705], ["C", 0.6667, 0.1667, 0.3705], ["C", 0.8333, 0.5, 0.3705], ["C", 0.0, 0.8333, 0.3705], ["C", 0.0, 0.3333, 0.3705], ["H", 0.1667, 0.6667, 0.3468], ["H", 0.3333, 0.0, 0.3468], ["H", 0.1667, 0.1667, 0.3468], ["H", 0.3333, 0.5, 0.3468], ["H", 0.5, 0.8333, 0.3468], ["H", 0.5, 0.3333, 0.3468], ["H", 0.6667, 0.6667, 0.3468], ["H", 0.8333, 0.0, 0.3468], ["H", 0.6667, 0.1667, 0.3468], ["H", 0.8333, 0.5, 0.3468], ["H", 0.0, 0.8333, 0.3468], ["H", 0.0, 0.3333, 0.3468], ["Si", 0.9993, 0.4942, 0.9988], ["Si", 0.1609, 0.8288, 0.9997], ["Si", 0.0063, 0.0027, 0.002], ["Si", 0.1643, 0.3277, 0.001], ["Si", 0.3329, 0.6612, 0.9984], ["Si", 0.3313, 0.166, 0.0006], ["Si", 0.5055, 0.5003, 0.0002], ["Si", 0.6719, 0.8444, 0.9998], ["Si", 0.488, 0.9935, 0.0001], ["Si", 0.665, 0.3373, 0.9995], ["Si", 0.8377, 0.6759, 0.0015], ["Si", 0.8342, 0.1642, 0.0001], ["C", 0.1668, 0.6632, 0.0129], ["C", 0.3285, 0.9972, 0.0143], ["C", 0.1689, 0.1674, 0.0163], ["C", 0.3354, 0.4986, 0.0123], ["C", 0.4981, 0.8319, 0.0128], ["C", 0.5005, 0.3333, 0.0144], ["C", 0.6669, 0.6722, 0.0134], ["C", 0.8374, 0.002, 0.0147], ["C", 0.6623, 0.1643, 0.011], ["C", 0.834, 0.5018, 0.0126], ["C", 0.0038, 0.8362, 0.0156], ["C", 0.9979, 0.3304, 0.0144], ["Si", 0.1667, 0.6658, 0.0554], ["Si", 0.3321, 0.9993, 0.0561], ["Si", 0.1671, 0.1667, 0.0569], ["Si", 0.3337, 0.5001, 0.0554], ["Si", 0.4992, 0.8328, 0.0556], ["Si", 0.5, 0.3334, 0.0561], ["Si", 0.6665, 0.668, 0.0558], ["Si", 0.8344, 0.0005, 0.0563], ["Si", 0.6655, 0.1663, 0.0552], ["Si", 0.8336, 0.5002, 0.0554], ["Si", 0.0015, 0.8342, 0.0567], ["Si", 0.9996, 0.3326, 0.056], ["C", 0.1667, 0.5, 0.0697], ["C", 0.3333, 0.8333, 0.0697], ["C", 0.1667, 1.0, 0.0697], ["C", 0.3333, 0.3333, 0.0697], ["C", 0.5, 0.6667, 0.0697], ["C", 0.5, 0.1667, 0.0697], ["C", 0.6667, 0.5, 0.0697], ["C", 0.8333, 0.8333, 0.0697], ["C", 0.6667, 1.0, 0.0697], ["C", 0.8333, 0.3333, 0.0697], ["C", 0.0, 0.6667, 0.0697], ["C", 0.0, 0.1667, 0.0697], ["Si", 0.1667, 0.5, 0.1117], ["Si", 0.3333, 0.8333, 0.1117], ["Si", 0.1667, 1.0, 0.1117], ["Si", 0.3333, 0.3333, 0.1117], ["Si", 0.5, 0.6667, 0.1117], ["Si", 0.5, 0.1667, 0.1117], ["Si", 0.6667, 0.5, 0.1117], ["Si", 0.8333, 0.8333, 0.1117], ["Si", 0.6667, 1.0, 0.1117], ["Si", 0.8333, 0.3333, 0.1117], ["Si", 0.0, 0.6667, 0.1117], ["Si", 0.0, 0.1667, 0.1117], ["C", 0.1667, 0.6667, 0.1257], ["C", 0.3333, 0.0, 0.1257], ["C", 0.1667, 0.1667, 0.1257], ["C", 0.3333, 0.5, 0.1257], ["C", 0.5, 0.8333, 0.1257], ["C", 0.5, 0.3333, 0.1257], ["C", 0.6667, 0.6667, 0.1257], ["C", 0.8333, 0.0, 0.1257], ["C", 0.6667, 0.1667, 0.1257], ["C", 0.8333, 0.5, 0.1257], ["C", 0.0, 0.8333, 0.1257], ["C", 0.0, 0.3333, 0.1257], ["Si", 0.1667, 0.6667, 0.1676], ["Si", 0.3333, 0.0, 0.1676], ["Si", 0.1667, 0.1667, 0.1676], ["Si", 0.3333, 0.5, 0.1676], ["Si", 0.5, 0.8333, 0.1676], ["Si", 0.5, 0.3333, 0.1676], ["Si", 0.6667, 0.6667, 0.1676], ["Si", 0.8333, 0.0, 0.1676], ["Si", 0.6667, 0.1667, 0.1676], ["Si", 0.8333, 0.5, 0.1676], ["Si", 0.0, 0.8333, 0.1676], ["Si", 0.0, 0.3333, 0.1676], ["C", 1.0, 0.5, 0.1814], ["C", 0.1667, 0.8333, 0.1814], ["C", 0.0, 0.0, 0.1814], ["C", 0.1667, 0.3333, 0.1814], ["C", 0.3333, 0.6667, 0.1814], ["C", 0.3333, 0.1667, 0.1814], ["C", 0.5, 0.5, 0.1814], ["C", 0.6667, 0.8333, 0.1814], ["C", 0.5, 1.0, 0.1814], ["C", 0.6667, 0.3333, 0.1814], ["C", 0.8333, 0.6667, 0.1814], ["C", 0.8333, 0.1667, 0.1814], ["Si", 1.0, 0.5, 0.2234], ["Si", 0.1667, 0.8333, 0.2234], ["Si", 0.0, 0.0, 0.2234], ["Si", 0.1667, 0.3333, 0.2234], ["Si", 0.3333, 0.6667, 0.2234], ["Si", 0.3333, 0.1667, 0.2234], ["Si", 0.5, 0.5, 0.2234], ["Si", 0.6667, 0.8333, 0.2234], ["Si", 0.5, 1.0, 0.2234], ["Si", 0.6667, 0.3333, 0.2234], ["Si", 0.8333, 0.6667, 0.2234], ["Si", 0.8333, 0.1667, 0.2234], ["C", 0.1667, 0.6667, 0.2374], ["C", 0.3333, 0.0, 0.2374], ["C", 0.1667, 0.1667, 0.2374], ["C", 0.3333, 0.5, 0.2374], ["C", 0.5, 0.8333, 0.2374], ["C", 0.5, 0.3333, 0.2374], ["C", 0.6667, 0.6667, 0.2374], ["C", 0.8333, 0.0, 0.2374], ["C", 0.6667, 0.1667, 0.2374], ["C", 0.8333, 0.5, 0.2374], ["C", 0.0, 0.8333, 0.2374], ["C", 0.0, 0.3333, 0.2374], ["H", 0.1667, 0.6667, 0.2612], ["H", 0.3333, 0.0, 0.2612], ["H", 0.1667, 0.1667, 0.2612], ["H", 0.3333, 0.5, 0.2612], ["H", 0.5, 0.8333, 0.2612], ["H", 0.5, 0.3333, 0.2612], ["H", 0.6667, 0.6667, 0.2612], ["H", 0.8333, 0.0, 0.2612], ["H", 0.6667, 0.1667, 0.2612], ["H", 0.8333, 0.5, 0.2612], ["H", 0.0, 0.8333, 0.2612], ["H", 0.0, 0.3333, 0.2612], ["O", 0.0917, 0.3738, 0.8197], ["Hf", 0.4714, 0.1377, 0.9214], ["O", 0.1481, 0.1605, 0.9199], ["O", 0.4542, 0.3629, 0.6954], ["P", 0.6096, 0.448, 0.941], ["O", 0.9973, 0.4677, 0.9633], ["O", 0.859, 0.7174, 0.9673], ["Hf", 0.2206, 0.448, 0.8591], ["O", 0.613, 0.9869, 0.6988], ["O", 0.0612, 0.1276, 0.7963], ["O", 0.4319, 0.3587, 0.8017], ["O", 0.5131, 0.339, 0.7475], ["Hf", 0.6834, 0.8556, 0.8189], ["N", 0.1574, 0.8111, 0.9606], ["P", 0.9374, 0.5032, 0.884], ["N", 0.774, 0.9913, 0.7797], ["O", 0.996, 0.9903, 0.6457], ["Hf", 0.6221, 0.4821, 0.88], ["O", 0.8827, 0.9125, 0.8317], ["N", 0.1485, 0.3718, 0.6512], ["O", 0.4118, 0.4243, 0.8561], ["O", 0.2922, 0.0366, 0.902], ["Hf", 0.5727, 0.5284, 0.7751], ["P", 0.7505, 0.0095, 0.9372], ["O", 0.9983, 0.7555, 0.8081], ["N", 0.4758, 0.6807, 0.9009], ["O", 0.8823, 0.1184, 0.9162], ["Hf", 0.676, 0.163, 0.6758], ["O", 0.6707, 0.3273, 0.6447], ["O", 0.8984, 0.4439, 0.8088], ["O", 0.3816, 0.553, 0.775], ["Hf", 0.0149, 0.3421, 0.9321], ["O", 0.6442, 0.7035, 0.7482], ["O", 0.6876, 0.7018, 0.8729], ["O", 0.1546, 0.5333, 0.6953], ["N", 0.0442, 0.4974, 0.8586], ["P", 0.9433, 0.059, 0.7724], ["O", 0.5764, 0.166, 0.8845], ["O", 0.6307, 0.0366, 0.9249], ["N", 0.8982, 0.2929, 0.6889], ["O", 0.9754, 0.4724, 0.6431], ["Hf", 0.8319, 0.8339, 0.6717], ["O", 0.1263, 0.9179, 0.8486], ["O", 0.3183, 0.795, 0.9163], ["O", 0.8143, 0.662, 0.6438], ["N", 0.2063, 0.4958, 0.909], ["O", 0.754, 0.6367, 0.6974], ["Hf", 0.7419, 0.1429, 0.881], ["Hf", 0.2027, 0.9864, 0.6754], ["O", 0.7967, 0.5883, 0.7634], ["Hf", 0.032, 0.3491, 0.7255], ["N", 0.5017, 0.3428, 0.9164], ["Hf", 0.1314, 0.9805, 0.8052], ["P", 0.355, 0.657, 0.7942], ["O", 0.6768, 0.8406, 0.6455], ["O", 0.7846, 0.8915, 0.7118], ["O", 0.6855, 0.8928, 0.9642], ["O", 0.4374, 0.9634, 0.9626], ["P", 0.2501, 0.4715, 0.6845], ["O", 0.855, 0.1958, 0.6412], ["Hf", 0.9922, 0.6046, 0.7778], ["Hf", 0.6332, 0.8793, 0.7427], ["N", 0.8324, 0.5497, 0.8674], ["P", 0.9626, 0.3844, 0.8309], ["N", 0.8716, 0.3522, 0.9017], ["Hf", 0.9166, 0.7637, 0.85], ["Hf", 0.9502, 0.7379, 0.9279], ["O", 0.1574, 0.8439, 0.643], ["Hf", 0.4218, 0.8094, 0.6812], ["P", 0.468, 0.2602, 0.7179], ["O", 0.6492, 0.3463, 0.9623], ["O", 0.0677, 0.7569, 0.7432], ["O", 0.1255, 0.243, 0.8688], ["N", 0.3335, 0.6809, 0.9587], ["O", 0.5136, 0.499, 0.6431], ["O", 0.294, 0.1634, 0.8377], ["O", 0.9717, 0.9313, 0.7634], ["N", 0.3425, 0.0963, 0.7164], ["N", 0.3159, 0.1627, 0.963], ["Hf", 0.1551, 0.0745, 0.8791], ["O", 0.9766, 0.8707, 0.8939], ["O", 0.0309, 0.02, 0.9654], ["P", 0.3005, 0.8137, 0.9503], ["O", 0.3225, 0.1517, 0.6463], ["O", 0.2725, 0.8538, 0.6927], ["O", 0.8342, 0.1549, 0.9633], ["O", 0.8379, 0.2367, 0.8421], ["O", 0.9777, 0.4504, 0.7512], ["O", 0.7307, 0.8692, 0.916], ["P", 0.3372, 0.6438, 0.9191], ["P", 0.1749, 0.1676, 0.9525], ["N", 0.1549, 0.3014, 0.9638], ["O", 0.0298, 0.6276, 0.9068], ["O", 0.5312, 0.5024, 0.9636], ["O", 0.9817, 0.1649, 0.7462], ["O", 0.2235, 0.6705, 0.7839], ["N", 0.7377, 0.568, 0.9226], ["O", 0.6172, 0.2771, 0.7024], ["O", 0.3465, 0.6202, 0.8275], ["O", 0.4994, 0.8094, 0.7905], ["O", 0.6499, 0.6594, 0.8105], ["Hf", 0.6348, 0.4686, 0.6711], ["O", 0.2123, 0.3476, 0.7063], ["P", 0.98, 0.3417, 0.658], ["P", 0.6311, 0.7996, 0.8877], ["P", 0.426, 0.3166, 0.8337], ["O", 0.52, 0.0077, 0.6465], ["O", 0.4226, 0.8201, 0.7328], ["O", 0.0136, 0.8843, 0.6972], ["O", 0.3368, 0.7071, 0.6431], ["Hf", 0.2827, 0.8983, 0.7404], ["N", 0.648, 0.9166, 0.8638], ["Hf", 0.8692, 0.7584, 0.7341], ["O", 0.4053, 0.5964, 0.6851], ["O", 0.5701, 0.3362, 0.8446], ["O", 0.2783, 0.9838, 0.7793]]}, "structure_after_r2scan": {"lattice_angstrom": [[9.228, 5.328, 0.0], [-9.228, 5.328, 0.0], [0.0, 0.0, 45.077]], "sites_fractional": [["Si", 0.9975, 0.5, 0.6062], ["Si", 0.1642, 0.8342, 0.6078], ["Si", 0.9999, 0.9995, 0.6089], ["Si", 0.1693, 0.341, 0.6101], ["Si", 0.3342, 0.6744, 0.6083], ["Si", 0.3317, 0.1637, 0.6101], ["Si", 0.5027, 0.5005, 0.6075], ["Si", 0.666, 0.8332, 0.6088], ["Si", 0.5011, 0.9991, 0.609], ["Si", 0.666, 0.3315, 0.6074], ["Si", 0.8307, 0.6673, 0.6074], ["Si", 0.8363, 0.1685, 0.6039], ["C", 0.164, 0.6664, 0.5941], ["C", 0.3349, 1.0, 0.5946], ["C", 0.1669, 0.1705, 0.5963], ["C", 0.3349, 0.5039, 0.5957], ["C", 0.5023, 0.8358, 0.594], ["C", 0.4984, 0.3304, 0.5944], ["C", 0.6658, 0.6681, 0.5934], ["C", 0.8338, 0.9998, 0.5941], ["C", 0.6668, 0.1662, 0.5938], ["C", 0.8315, 0.5, 0.5939], ["C", 0.9981, 0.8338, 0.5936], ["C", 0.0038, 0.3363, 0.593], ["Si", 0.166, 0.6667, 0.5522], ["Si", 0.3339, 0.0001, 0.5527], ["Si", 0.1668, 0.1677, 0.5532], ["Si", 0.3333, 0.5003, 0.5528], ["Si", 0.5006, 0.8338, 0.5523], ["Si", 0.4994, 0.3321, 0.5525], ["Si", 0.6664, 0.6672, 0.5521], ["Si", 0.8332, 0.999, 0.5521], ["Si", 0.6656, 0.166, 0.5518], ["Si", 0.8328, 0.5003, 0.5519], ["Si", 0.9994, 0.8334, 0.5522], ["Si", 0.0018, 0.3341, 0.5515], ["C", 0.1667, 0.5, 0.5382], ["C", 0.3333, 0.8333, 0.5382], ["C", 0.1667, 1.0, 0.5382], ["C", 0.3333, 0.3333, 0.5382], ["C", 0.5, 0.6667, 0.5382], ["C", 0.5, 0.1667, 0.5382], ["C", 0.6667, 0.5, 0.5382], ["C", 0.8333, 0.8333, 0.5382], ["C", 0.6667, 1.0, 0.5382], ["C", 0.8333, 0.3333, 0.5382], ["C", 0.0, 0.6667, 0.5382], ["C", 0.0, 0.1667, 0.5382], ["Si", 0.1667, 0.5, 0.4962], ["Si", 0.3333, 0.8333, 0.4962], ["Si", 0.1667, 1.0, 0.4962], ["Si", 0.3333, 0.3333, 0.4962], ["Si", 0.5, 0.6667, 0.4962], ["Si", 0.5, 0.1667, 0.4962], ["Si", 0.6667, 0.5, 0.4962], ["Si", 0.8333, 0.8333, 0.4962], ["Si", 0.6667, 1.0, 0.4962], ["Si", 0.8333, 0.3333, 0.4962], ["Si", 0.0, 0.6667, 0.4962], ["Si", 0.0, 0.1667, 0.4962], ["C", 0.1667, 0.6667, 0.4822], ["C", 0.3333, 0.0, 0.4822], ["C", 0.1667, 0.1667, 0.4822], ["C", 0.3333, 0.5, 0.4822], ["C", 0.5, 0.8333, 0.4822], ["C", 0.5, 0.3333, 0.4822], ["C", 0.6667, 0.6667, 0.4822], ["C", 0.8333, 0.0, 0.4822], ["C", 0.6667, 0.1667, 0.4822], ["C", 0.8333, 0.5, 0.4822], ["C", 0.0, 0.8333, 0.4822], ["C", 0.0, 0.3333, 0.4822], ["Si", 0.1667, 0.6667, 0.4404], ["Si", 0.3333, 0.0, 0.4404], ["Si", 0.1667, 0.1667, 0.4404], ["Si", 0.3333, 0.5, 0.4404], ["Si", 0.5, 0.8333, 0.4404], ["Si", 0.5, 0.3333, 0.4404], ["Si", 0.6667, 0.6667, 0.4404], ["Si", 0.8333, 0.0, 0.4404], ["Si", 0.6667, 0.1667, 0.4404], ["Si", 0.8333, 0.5, 0.4404], ["Si", 0.0, 0.8333, 0.4404], ["Si", 0.0, 0.3333, 0.4404], ["C", 1.0, 0.5, 0.4265], ["C", 0.1667, 0.8333, 0.4265], ["C", 0.0, 0.0, 0.4265], ["C", 0.1667, 0.3333, 0.4265], ["C", 0.3333, 0.6667, 0.4265], ["C", 0.3333, 0.1667, 0.4265], ["C", 0.5, 0.5, 0.4265], ["C", 0.6667, 0.8333, 0.4265], ["C", 0.5, 1.0, 0.4265], ["C", 0.6667, 0.3333, 0.4265], ["C", 0.8333, 0.6667, 0.4265], ["C", 0.8333, 0.1667, 0.4265], ["Si", 1.0, 0.5, 0.3845], ["Si", 0.1667, 0.8333, 0.3845], ["Si", 0.0, 0.0, 0.3845], ["Si", 0.1667, 0.3333, 0.3845], ["Si", 0.3333, 0.6667, 0.3845], ["Si", 0.3333, 0.1667, 0.3845], ["Si", 0.5, 0.5, 0.3845], ["Si", 0.6667, 0.8333, 0.3845], ["Si", 0.5, 1.0, 0.3845], ["Si", 0.6667, 0.3333, 0.3845], ["Si", 0.8333, 0.6667, 0.3845], ["Si", 0.8333, 0.1667, 0.3845], ["C", 0.1667, 0.6667, 0.3705], ["C", 0.3333, 0.0, 0.3705], ["C", 0.1667, 0.1667, 0.3705], ["C", 0.3333, 0.5, 0.3705], ["C", 0.5, 0.8333, 0.3705], ["C", 0.5, 0.3333, 0.3705], ["C", 0.6667, 0.6667, 0.3705], ["C", 0.8333, 0.0, 0.3705], ["C", 0.6667, 0.1667, 0.3705], ["C", 0.8333, 0.5, 0.3705], ["C", 0.0, 0.8333, 0.3705], ["C", 0.0, 0.3333, 0.3705], ["H", 0.1667, 0.6667, 0.3468], ["H", 0.3333, 0.0, 0.3468], ["H", 0.1667, 0.1667, 0.3468], ["H", 0.3333, 0.5, 0.3468], ["H", 0.5, 0.8333, 0.3468], ["H", 0.5, 0.3333, 0.3468], ["H", 0.6667, 0.6667, 0.3468], ["H", 0.8333, 0.0, 0.3468], ["H", 0.6667, 0.1667, 0.3468], ["H", 0.8333, 0.5, 0.3468], ["H", 0.0, 0.8333, 0.3468], ["H", 0.0, 0.3333, 0.3468], ["Si", 0.9986, 0.4927, 0.9986], ["Si", 0.1605, 0.8276, 0.9996], ["Si", 0.0049, 0.0006, 0.0019], ["Si", 0.1632, 0.3257, 0.0005], ["Si", 0.3324, 0.6598, 0.9984], ["Si", 0.3305, 0.1644, 0.0003], ["Si", 0.5048, 0.4987, 0.9997], ["Si", 0.6715, 0.8425, 0.9997], ["Si", 0.4879, 0.9924, 0.0], ["Si", 0.6642, 0.3358, 0.9992], ["Si", 0.8368, 0.6739, 0.0012], ["Si", 0.8329, 0.1632, 0.9998], ["C", 0.1661, 0.6619, 0.013], ["C", 0.3286, 0.9964, 0.0143], ["C", 0.1678, 0.1656, 0.0162], ["C", 0.3347, 0.4968, 0.0121], ["C", 0.4981, 0.8309, 0.0128], ["C", 0.4999, 0.332, 0.0142], ["C", 0.666, 0.6704, 0.0133], ["C", 0.8367, 0.0009, 0.0146], ["C", 0.6616, 0.1635, 0.011], ["C", 0.8334, 0.5002, 0.0126], ["C", 0.0027, 0.8345, 0.0155], ["C", 0.9974, 0.3294, 0.0143], ["Si", 0.1665, 0.6656, 0.0552], ["Si", 0.3319, 0.9992, 0.0559], ["Si", 0.1669, 0.1664, 0.0567], ["Si", 0.3337, 0.4997, 0.0552], ["Si", 0.4992, 0.8325, 0.0554], ["Si", 0.4998, 0.3331, 0.0558], ["Si", 0.6663, 0.6677, 0.0556], ["Si", 0.8345, 0.0004, 0.0561], ["Si", 0.6652, 0.1661, 0.0551], ["Si", 0.8334, 0.4999, 0.0552], ["Si", 0.0014, 0.834, 0.0565], ["Si", 0.9994, 0.3323, 0.0558], ["C", 0.1667, 0.5, 0.0697], ["C", 0.3333, 0.8333, 0.0697], ["C", 0.1667, 1.0, 0.0697], ["C", 0.3333, 0.3333, 0.0697], ["C", 0.5, 0.6667, 0.0697], ["C", 0.5, 0.1667, 0.0697], ["C", 0.6667, 0.5, 0.0697], ["C", 0.8333, 0.8333, 0.0697], ["C", 0.6667, 1.0, 0.0697], ["C", 0.8333, 0.3333, 0.0697], ["C", 0.0, 0.6667, 0.0697], ["C", 0.0, 0.1667, 0.0697], ["Si", 0.1667, 0.5, 0.1117], ["Si", 0.3333, 0.8333, 0.1117], ["Si", 0.1667, 1.0, 0.1117], ["Si", 0.3333, 0.3333, 0.1117], ["Si", 0.5, 0.6667, 0.1117], ["Si", 0.5, 0.1667, 0.1117], ["Si", 0.6667, 0.5, 0.1117], ["Si", 0.8333, 0.8333, 0.1117], ["Si", 0.6667, 1.0, 0.1117], ["Si", 0.8333, 0.3333, 0.1117], ["Si", 0.0, 0.6667, 0.1117], ["Si", 0.0, 0.1667, 0.1117], ["C", 0.1667, 0.6667, 0.1257], ["C", 0.3333, 0.0, 0.1257], ["C", 0.1667, 0.1667, 0.1257], ["C", 0.3333, 0.5, 0.1257], ["C", 0.5, 0.8333, 0.1257], ["C", 0.5, 0.3333, 0.1257], ["C", 0.6667, 0.6667, 0.1257], ["C", 0.8333, 0.0, 0.1257], ["C", 0.6667, 0.1667, 0.1257], ["C", 0.8333, 0.5, 0.1257], ["C", 0.0, 0.8333, 0.1257], ["C", 0.0, 0.3333, 0.1257], ["Si", 0.1667, 0.6667, 0.1676], ["Si", 0.3333, 0.0, 0.1676], ["Si", 0.1667, 0.1667, 0.1676], ["Si", 0.3333, 0.5, 0.1676], ["Si", 0.5, 0.8333, 0.1676], ["Si", 0.5, 0.3333, 0.1676], ["Si", 0.6667, 0.6667, 0.1676], ["Si", 0.8333, 0.0, 0.1676], ["Si", 0.6667, 0.1667, 0.1676], ["Si", 0.8333, 0.5, 0.1676], ["Si", 0.0, 0.8333, 0.1676], ["Si", 0.0, 0.3333, 0.1676], ["C", 1.0, 0.5, 0.1814], ["C", 0.1667, 0.8333, 0.1814], ["C", 0.0, 0.0, 0.1814], ["C", 0.1667, 0.3333, 0.1814], ["C", 0.3333, 0.6667, 0.1814], ["C", 0.3333, 0.1667, 0.1814], ["C", 0.5, 0.5, 0.1814], ["C", 0.6667, 0.8333, 0.1814], ["C", 0.5, 1.0, 0.1814], ["C", 0.6667, 0.3333, 0.1814], ["C", 0.8333, 0.6667, 0.1814], ["C", 0.8333, 0.1667, 0.1814], ["Si", 1.0, 0.5, 0.2234], ["Si", 0.1667, 0.8333, 0.2234], ["Si", 0.0, 0.0, 0.2234], ["Si", 0.1667, 0.3333, 0.2234], ["Si", 0.3333, 0.6667, 0.2234], ["Si", 0.3333, 0.1667, 0.2234], ["Si", 0.5, 0.5, 0.2234], ["Si", 0.6667, 0.8333, 0.2234], ["Si", 0.5, 1.0, 0.2234], ["Si", 0.6667, 0.3333, 0.2234], ["Si", 0.8333, 0.6667, 0.2234], ["Si", 0.8333, 0.1667, 0.2234], ["C", 0.1667, 0.6667, 0.2374], ["C", 0.3333, 0.0, 0.2374], ["C", 0.1667, 0.1667, 0.2374], ["C", 0.3333, 0.5, 0.2374], ["C", 0.5, 0.8333, 0.2374], ["C", 0.5, 0.3333, 0.2374], ["C", 0.6667, 0.6667, 0.2374], ["C", 0.8333, 0.0, 0.2374], ["C", 0.6667, 0.1667, 0.2374], ["C", 0.8333, 0.5, 0.2374], ["C", 0.0, 0.8333, 0.2374], ["C", 0.0, 0.3333, 0.2374], ["H", 0.1667, 0.6667, 0.2612], ["H", 0.3333, 0.0, 0.2612], ["H", 0.1667, 0.1667, 0.2612], ["H", 0.3333, 0.5, 0.2612], ["H", 0.5, 0.8333, 0.2612], ["H", 0.5, 0.3333, 0.2612], ["H", 0.6667, 0.6667, 0.2612], ["H", 0.8333, 0.0, 0.2612], ["H", 0.6667, 0.1667, 0.2612], ["H", 0.8333, 0.5, 0.2612], ["H", 0.0, 0.8333, 0.2612], ["H", 0.0, 0.3333, 0.2612], ["O", 0.0927, 0.3704, 0.8202], ["Hf", 0.469, 0.1324, 0.921], ["O", 0.1458, 0.1545, 0.9196], ["O", 0.4538, 0.3563, 0.6956], ["P", 0.6073, 0.4444, 0.9404], ["O", 0.9969, 0.466, 0.9632], ["O", 0.8566, 0.7133, 0.967], ["Hf", 0.2221, 0.4468, 0.8595], ["O", 0.6135, 0.9846, 0.6986], ["O", 0.0618, 0.1229, 0.7956], ["O", 0.4293, 0.3514, 0.8013], ["O", 0.5154, 0.3328, 0.7475], ["Hf", 0.6812, 0.8476, 0.819], ["N", 0.1569, 0.8093, 0.9606], ["P", 0.9354, 0.4995, 0.8838], ["N", 0.7729, 0.9814, 0.7795], ["O", 0.9934, 0.9877, 0.6453], ["Hf", 0.6203, 0.4772, 0.8793], ["O", 0.8817, 0.9067, 0.8308], ["N", 0.1473, 0.3681, 0.6505], ["O", 0.4117, 0.4209, 0.8553], ["O", 0.2905, 0.0326, 0.9014], ["Hf", 0.5745, 0.5219, 0.7751], ["P", 0.7457, 0.0043, 0.9369], ["O", 0.9995, 0.7503, 0.8075], ["N", 0.4667, 0.6721, 0.899], ["O", 0.8791, 0.1097, 0.9162], ["Hf", 0.6761, 0.159, 0.6756], ["O", 0.6694, 0.3242, 0.6445], ["O", 0.8993, 0.4379, 0.8083], ["O", 0.3815, 0.5462, 0.7744], ["Hf", 0.0098, 0.3363, 0.9323], ["O", 0.6448, 0.6952, 0.7479], ["O", 0.6824, 0.6965, 0.8721], ["O", 0.1528, 0.5264, 0.6947], ["N", 0.0431, 0.4948, 0.8586], ["P", 0.9425, 0.0518, 0.7721], ["O", 0.5713, 0.1579, 0.8838], ["O", 0.6275, 0.0333, 0.9248], ["N", 0.8982, 0.2873, 0.689], ["O", 0.9748, 0.4685, 0.6433], ["Hf", 0.832, 0.8301, 0.6717], ["O", 0.1243, 0.9122, 0.8482], ["O", 0.316, 0.7915, 0.9164], ["O", 0.8143, 0.6591, 0.6436], ["N", 0.2001, 0.4914, 0.9095], ["O", 0.7548, 0.6321, 0.6972], ["Hf", 0.7389, 0.139, 0.8806], ["Hf", 0.204, 0.9837, 0.6755], ["O", 0.7979, 0.5815, 0.7633], ["Hf", 0.0326, 0.3429, 0.7256], ["N", 0.5008, 0.3382, 0.9157], ["Hf", 0.1323, 0.9759, 0.8048], ["P", 0.3562, 0.6514, 0.7934], ["O", 0.676, 0.8374, 0.6452], ["O", 0.7818, 0.8842, 0.7115], ["O", 0.6861, 0.8914, 0.9642], ["O", 0.436, 0.9605, 0.9625], ["P", 0.2487, 0.4649, 0.684], ["O", 0.8554, 0.1933, 0.6411], ["Hf", 0.9924, 0.5983, 0.7777], ["Hf", 0.6326, 0.8711, 0.7426], ["N", 0.8291, 0.5435, 0.8667], ["P", 0.963, 0.3807, 0.8311], ["N", 0.8698, 0.3475, 0.9015], ["Hf", 0.915, 0.7577, 0.8491], ["Hf", 0.9451, 0.7351, 0.9274], ["O", 0.1568, 0.8412, 0.643], ["Hf", 0.4225, 0.8049, 0.6811], ["P", 0.4685, 0.2537, 0.7181], ["O", 0.648, 0.344, 0.9619], ["O", 0.067, 0.7483, 0.7424], ["O", 0.1281, 0.2423, 0.8687], ["N", 0.3327, 0.6788, 0.9588], ["O", 0.5139, 0.4935, 0.6431], ["O", 0.292, 0.1584, 0.8377], ["O", 0.9723, 0.9254, 0.7628], ["N", 0.3443, 0.0894, 0.7162], ["N", 0.3138, 0.1593, 0.9627], ["Hf", 0.1521, 0.0686, 0.8788], ["O", 0.9728, 0.8664, 0.8932], ["O", 0.0294, 0.0156, 0.9651], ["P", 0.2989, 0.8106, 0.9504], ["O", 0.3218, 0.1483, 0.646], ["O", 0.2743, 0.8501, 0.6922], ["O", 0.8304, 0.1536, 0.9631], ["O", 0.837, 0.2331, 0.8422], ["O", 0.9759, 0.444, 0.7505], ["O", 0.7199, 0.8598, 0.916], ["P", 0.333, 0.639, 0.919], ["P", 0.1722, 0.163, 0.9522], ["N", 0.1508, 0.2959, 0.9634], ["O", 0.0248, 0.6248, 0.9065], ["O", 0.5302, 0.4996, 0.9631], ["O", 0.9777, 0.1569, 0.7457], ["O", 0.2256, 0.6661, 0.7826], ["N", 0.7352, 0.5656, 0.9219], ["O", 0.6184, 0.2725, 0.7023], ["O", 0.3483, 0.6181, 0.8269], ["O", 0.5007, 0.8037, 0.7892], ["O", 0.6523, 0.6527, 0.8104], ["Hf", 0.6338, 0.4634, 0.6714], ["O", 0.2111, 0.3397, 0.7053], ["P", 0.9801, 0.3388, 0.6582], ["P", 0.6262, 0.794, 0.887], ["P", 0.4243, 0.3111, 0.8333], ["O", 0.5205, 0.0056, 0.646], ["O", 0.4214, 0.809, 0.7316], ["O", 0.0138, 0.8806, 0.6968], ["O", 0.3354, 0.7038, 0.6431], ["Hf", 0.2817, 0.8878, 0.7403], ["N", 0.6467, 0.9133, 0.8635], ["Hf", 0.8698, 0.7514, 0.7339], ["O", 0.4037, 0.5892, 0.6843], ["O", 0.5674, 0.3291, 0.8441], ["O", 0.2769, 0.9759, 0.7787]]}, "definitions": "The barrier for holes is the channel's valence edge less the insulator's, and that for electrons is the insulator's conduction edge less the channel's. By our own rule, the glass's valence edge passes over one filled level for every 20 anions, which in oxides usually puts it 0.2 to 0.7 eV under the highest, and with nitrogen can put it further. Its conduction edge passes over up to as many empty levels that are spread over fewer than ten atoms.", "run_times": ["r²SCAN and HSE06 on the channel's crystal (8 atoms): 8 s on 16 vCPUs (Intel Xeon).", "melt, quench and vibrations of the glass with PET-MAD, 6 runs (105 atoms): 965 to 1,811 s each on 4 vCPUs (AMD EPYC, Intel Xeon).", "r²SCAN relaxation of the glass in the DFT code, 6 runs (105 atoms): 130 to 598 s each on 16 vCPUs (AMD EPYC, Intel Xeon).", "levels of the glass in the DFT code, once with HSE06 and twice with dielectric-dependent PBE0, 6 runs (105 atoms): 402 to 1,200 s each on 16 vCPUs (AMD EPYC, Intel Xeon).", "melt and quench of the insulator on the channel with PET-MAD, 10 runs (284 atoms): 793 to 1,548 s each on 16 vCPUs (AMD EPYC, Intel Xeon).", "r²SCAN relaxation of the stack in the DFT code, 10 runs (380 atoms): 249 to 449 s each on 16 vCPUs (AMD EPYC, Intel Xeon)."]}